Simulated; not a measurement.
{"formula": "Y3Al4", "space_group": "Cmcm", "property": "optical response and colour of a metal", "method": {"name": "r²SCAN", "program": "dft", "known_error": "In our tests on 21 metals, its reflectance near 633 nm missed the measured one by 4 percentage points in the median, but by 19 to 28 in copper, TiN and AuAl₂, and in an earlier test by 38 in VN."}, "notes": ["The spectrum is that of independent particles, without local fields or spin–orbit coupling. The free electrons' damping isn't calculated, but taken as 0.1 eV. The transitions between bands are smeared by 0.1 eV, and their lifetimes, which would smooth peaks and dips, are left out.", "A reflectance is a flat surface's at normal incidence, and the colour is that of its mirror reflection in daylight. They and ε are means over polarisations. The film is free-standing and has that mean ε, and the sunlight is AM1.5G. The sphere is far smaller than the wavelength, and a value for a range is a mean over photon energy.", "The lowest plasmon is taken as the first energy at which ε₁ rises through zero with an ε₂ under 2, or under 5 if that zero is sharp. The strongest peak of energy loss can lie far higher. Over 8 eV ε₁ often grazes zero, so the plasmon can be many eV wide, and another zero could have counted. Its energy hasn't been tested against measurement."], "values": {"unscreened_plasma_energy_of_free_electrons_eV": 2.53, "least_unscreened_plasma_energy_over_polarisations_eV": 2.04, "polarisation_of_plasmon_and_onset": "along a", "lowest_plasmon_eV": 13.39, "interband_onset_eV": null, "reflectance_percent": {"450 nm": 45, "550 nm": 49, "633 nm": 49, "650 nm": 49}, "permittivity_at_633_nm": {"ε1": -0.23, "ε2": 15}, "interband_ε2": {"0.5 eV": 96, "0.75 eV": 46, "1 eV": 32, "1.25 eV": 22, "1.5 eV": 17, "2 eV": 15, "3 eV": 13, "5 eV": 8.1}, "plasmonic_quality_−ε1/ε2_at_633_nm": 0.02, "colour_CIELAB": {"L*": 75, "a*": -1, "b*": 3, "C*": 3}, "sunlight_absorbed_by_an_opaque_piece_percent": 44, "daylight_through_a_10_nm_film_percent": 31, "width_of_hyperbolic_range_eV": 0.0, "absorption_of_a_small_sphere_in_water_um2_per_um3": {"400 to 700 nm": 18, "700 to 1350 nm": 7.4}, "mean_interband_ε2_from_800_to_2500_nm": 38}, "structure": {"cell": {"a": 4.27, "b": 11.043, "c": 13.968}, "sites": [["Y", "4c", 0, 0.0054, 0.25], ["Y", "8f", 0, 0.2877, 0.6022], ["Al", "4a", 0, 0, 0], ["Al", "4c", 0, 0.2877, 0.25], ["Al", "8f", 0, 0.4252, 0.0969]], "relaxed_in": "r²SCAN", "starting_structure": "a calculated one from the Alexandria database"}, "ground_state": {"method": "r²SCAN", "program": "dft", "energy_above_hull_meV_per_atom": 58, "magnetic_order": "none"}, "notes_on_the_results": {"notes": ["The free electrons' plasma energy is 2.53 eV (3.0 along a, 2.5 along b and 2.0 along c). The plasmon is given for light polarised along a, where the crystal conducts best. That polarisation's ε₁ first rises through zero at 1.80 eV, but with an ε₂ of 14 that is too damped to count as a plasmon. The lowest zero that is sharp, or has little loss, is the plasmon at 13.39 eV.", "For light polarised along a, the ε₂ of the transitions between bands is already over 1 at 0.3 eV, the lowest energy that is looked at, so no onset is given. A clear window, in which it stays under 1 just above the plasmon, is looked for only where the plasmon lies under 5 eV.", "At 633 nm, by axis, ε is 1.4 + 13i along a, 1.9 + 12i along b and −4.0 + 19i along c. Depending on the polarisation, it reflects 45% along a, 43% along b and 57% along c, a contrast of 14 points.", "The absorption of a small sphere of it in water has no strong, clear peak between 0.5 and 5 eV, but rises to 67 μm² per μm³ by 5 eV. The sphere's plasmon needs ε₁ near −3.5 and a small ε₂.", "From 1.66 eV to 3.79 eV, ε₁ is negative for one polarisation and positive for another, and that is the widest of several such stretches. But to count as hyperbolic it has to be larger in size than ε₂ in both, and no such range is 0.05 eV wide. Within that stretch it comes nearest at 2.76 eV, where ε is 2.9 + 13i along a, 3.5 + 12i along b and −3.1 + 11i along c.", "The remaining notes are on the crystal's structure and ground state.", "Another structure of this formula, one from Alexandria in space group Immm, lies 32 meV per atom below the crystal."]}, "run_times": {"this_property": ["r²SCAN single point with independent-particle optics (14 atoms, 192 k-points, 169 bands, k·p interpolation between the k-points): 2.2 min on 4 vCPUs (Intel Xeon)."]}}